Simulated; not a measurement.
{"formula": "Ni9RhPt2", "space_group": "P4/mmm", "property": "orbital make-up of the electronic states", "method": {"name": "r²SCAN, with Löwdin's projections of the states", "program": "our DFT code", "known_error": "In our tests on 61 crystals, our DFT code and VASP agreed within 0.05 eV on a centre and 1 point on a share nine times in ten, but another choice of orbitals often changes a share by 10 to 60% of itself, and typically moves a centre by 0.1 eV, or by 0.3 for an early metal's d and 0.7 for a metal's p."}, "notes": ["Our DFT code projects the states on free atoms' orbitals, made orthogonal by Löwdin's method, and our own script averages over energy, so counts and shares are approximate.", "A shell's centre is the mean energy of the middle 80% of its filled states, over all its element's atoms, and its marks are the means around their 10% and 90% points. Its count includes its share of the bonds, so a formally empty shell has one too.", "Energies are from the Fermi level, and states are counted down to −12 eV. A shell may have gaps between its marks, so its centre is a mean and needn't be a level. Weight in a distant band can pull a mark far out, and the centre too.", "Densities of states are of both spins, and are converged to about 5%, except beside narrow peaks and in dips. Those at the Fermi level are averaged over about 0.1 eV, so beside a steep edge they take in its tail.", "The rest of the states lies in shells that aren't named, such as most elements' outer s, or in no orbital, as between the atoms. Most metals' empty p shells aren't projected on, so their neighbours' counts and shares take in part of that weight.", "These states are calculated without spin–orbit coupling, which would split Pt 5d.", "The remaining notes are on the crystal's structure and ground state.", "The magnetic orders were compared without spin–orbit coupling, which is strong on Rh, and can change which is lowest.", "r²SCAN can give a metal moments that are too large, or that the real one lacks, and can choose the wrong order."], "structure": {"cell": {"a": 3.613, "c": 10.827}, "sites": [["Ni", "1a", 0, 0, 0], ["Ni", "2e", 0, 0.5, 0.5], ["Ni", "2g", 0, 0, 0.3301], ["Ni", "4i", 0, 0.5, 0.1637], ["Rh", "1c", 0.5, 0.5, 0], ["Pt", "2h", 0.5, 0.5, 0.3331]], "relaxed_in": "r²SCAN", "starting_structure": "a calculated one from the Alexandria database"}, "values": {"filled_shells": {"Ni 3d": {"electrons_per_atom": 8.7, "centre_eV": -2.29, "lower_mark_eV": -4.5, "upper_mark_eV": -0.7}, "Rh 4d": {"electrons_per_atom": 8.4, "centre_eV": -3.1, "lower_mark_eV": -5.3, "upper_mark_eV": -0.7}, "Pt 5d": {"electrons_per_atom": 9.1, "centre_eV": -3.96, "lower_mark_eV": -5.9, "upper_mark_eV": -1.1}}, "states_at_the_fermi_level_per_eV_per_atom": 1.19, "mean_states_per_eV_per_atom_in_ranges_from_the_fermi_level": {"−1.5 to 0 eV": 1.64, "−0.3 to 0 eV": 0.99, "0 to 0.3 eV": 1.3, "0 to 1.5 eV": 0.7}, "shares_at_the_fermi_level_percent": {"Ni 3d": 79, "Rh 4d": 7, "Pt 5d": 7, "the rest": 8}, "states_at_the_fermi_level_per_eV_per_atom_of_its_element": {"Ni 3d": 1.26, "Rh 4d": 0.95, "Pt 5d": 0.47}}, "ground_state": {"method": "r²SCAN", "program": "our DFT code", "energy_above_hull_meV_per_atom": 4, "magnetic_order": "ferromagnetic"}, "notes_on_the_results": {"notes": ["Within 1.5 eV of the Fermi level the density of states, per eV and atom and averaged over about 0.1 eV, is highest (2.57) at −1.40 eV. Within 1.5 eV of the Fermi level it is lowest (0.24) at the upper end of that range."]}, "run_times": {"this_property": ["Our DFT code, r²SCAN single point with density of states (12 atoms, 400 k-points, 1,944-point k-mesh for the density of states, spin-polarised): 79 s on 16 vCPUs (AMD EPYC)."]}}